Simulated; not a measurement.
{"formula": "C8H13N3O5", "space_group": "P2_1", "property": "band gap", "method": {"name": "HSE06, without phonons or spin–orbit coupling, but for the values that name the coupling", "program": "dft", "known_error": "In our tests on crystals of molecules or rare-gas atoms, HSE06's gap was 2 to 4.6 eV narrower than our G₀W₀'s and 3.8 narrower than one measured band gap, though 0.3 above one edge of absorption."}, "notes": ["Coordinates of k are in the reciprocal axes of the conventional cell."], "structure": {"cell": {"a": 9.516, "b": 5.409, "c": 9.891, "beta": 107.26}, "sites": [["C", "2a", 0.075, 0, 0.1663], ["C", "2a", 0.1789, 0.42, 0.4769], ["C", "2a", 0.2299, 0.1028, 0.0101], ["C", "2a", 0.262, 0.3274, 0.624], ["C", "2a", 0.2807, 0.5762, 0.419], ["C", "2a", 0.2806, 0.7697, 0.1939], ["C", "2a", 0.3266, 0.5471, 0.7183], ["C", "2a", 0.4248, 0.6887, 0.6494], ["H", "2a", -0.0067, 0.7735, 0.2965], ["H", "2a", 0.0853, 0.531, 0.484], ["H", "2a", 0.1377, 0.2637, 0.4065], ["H", "2a", 0.1331, 0.095, 0.9182], ["H", "2a", 0.1941, 0.0138, 0.6928], ["H", "2a", 0.1615, 0.6535, 0.796], ["H", "2a", 0.2577, 0.2948, 0.0402], ["H", "2a", 0.3215, 0.0122, -0.0146], ["H", "2a", 0.3537, 0.2093, 0.6188], ["H", "2a", 0.3691, 0.4625, 0.4013], ["H", "2a", 0.3927, 0.4816, 0.8225], ["H", "2a", 0.4703, 0.8523, 0.7114], ["H", "2a", 0.515, 0.5685, 0.6415], ["O", "2a", 0.0267, 0.6439, 0.8862], ["O", "2a", 0.1667, 0.1903, 0.6824], ["O", "2a", 0.2144, 0.7121, 0.7306], ["O", "2a", 0.344, 0.7756, 0.5114], ["O", "2a", 0.395, 0.6885, 0.18], ["N", "2a", 0.0869, 0.8417, 0.2756], ["N", "2a", 0.2002, 0.9687, 0.125], ["N", "2a", 0.2041, 0.6789, 0.2829]], "relaxed_in": "r²SCAN+rVV10", "starting_structure": "a measured one from the Crystallography Open Database"}, "values": {"band_gap_eV": 6.14, "gap_type": "indirect", "valence_top_at": "zone-boundary point k = (0.5, 0, 0)", "conduction_bottom_at": "Γ", "least_direct_gap_eV": 6.18, "least_direct_gap_at": "Γ", "band_gap_with_spin_orbit_eV": 6.14}, "ground_state": {"method": "r²SCAN+rVV10", "program": "dft", "energy_above_hull_meV_per_atom": 217, "band_gap_eV": 5.06, "magnetic_order": "none"}, "notes_on_the_results": {"notes": ["Spin–orbit coupling doesn't change the gap in r²SCAN on this structure, and so is taken not to change HSE06's.", "The remaining notes are on the crystal's structure and ground state.", "Its volume ends 6% smaller than in the measured structure from which it began. The calculation leaves out thermal and zero-point expansion."]}, "run_times": {"this_property": ["HSE06 single point with band energies (58 atoms, 12 k-points, bands at 6 k-points): 35 s on 16 vCPUs (AMD EPYC).", "r²SCAN single point, 2 runs (58 atoms): 10 s (24 k-points) and 20 s (80 k-points) on 16 vCPUs (AMD EPYC).", "r²SCAN single point with band energies, 2 runs (58 atoms, 24 k-points): 14 s (bands at 16 k-points) and 28 s (bands at 73 k-points) on 16 vCPUs (AMD EPYC).", "r²SCAN+SOC single point with band energies (58 atoms, 24 k-points, with a search for the band edges over many further k-points): 1.8 min on 16 vCPUs (AMD EPYC).", "Together these used 57 vCPU-minutes.", "Of these, the runs added for a study of the band edges with spin–orbit coupling (methods run: r²SCAN, r²SCAN+SOC) used 48 vCPU-minutes.", "A calculation may also rest on runs that weren't added for it."]}}